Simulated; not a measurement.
{"formula": "Li6ZnO4", "space_group": "P4_2/nmc", "property": "effective masses", "method": {"name": "r²SCAN without spin–orbit coupling or phonons, as the bare bands' conductivity masses, averaged over each edge's carriers at 300 K", "program": "The DFT code and BoltzTraP2 26.3.1", "known_error": "We have no test on bands as narrow as its holes', whose masses depend strongly on the functional, and whose real carriers often hop as small polarons, while in our tests the electrons' masses of 12 semiconductors were 8% off HSE06's."}, "notes": ["A carrier's mass is the harmonic mean over directions.", "The distance to the next band is the least at one k-point, among the states within 0.1 eV of the edge.", "The remaining notes are on the crystal's structure and ground state.", "The gap in r²SCAN is typically 20 to 30% too narrow, by our tests."], "structure": {"origin_choice": 2, "cell": {"a": 6.486, "c": 4.621}, "sites": [["Li", "4d", 0.25, 0.25, 0.2063], ["Li", "8f", 0.532, 0.468, 0.25], ["Zn", "2a", 0.75, 0.25, 0.75], ["O", "8g", 0.25, 0.0134, 0.4669]], "relaxed_in": "r²SCAN", "starting_structure": "a calculated one from the Materials Project"}, "values": {"electron_mass_mₑ": 0.62, "electron_masses_by_direction_mₑ": {"in the ab plane": 0.61, "along c": 0.64}, "electron_density_of_states_mass_mₑ": 0.61, "effective_density_of_conduction_states_at_300_K_per_cm3": 1.2e+19, "conduction_bottom_at": "Γ", "distance_to_the_next_conduction_band_eV": 1.2, "hole_mass_mₑ": 3.5, "hole_masses_by_direction_mₑ": {"in the ab plane": 3.1, "along c": 4.8}, "hole_density_of_states_mass_mₑ": 3.9, "effective_density_of_valence_states_at_300_K_per_cm3": 2e+20, "valence_top_at": "Γ", "distance_to_the_next_valence_band_eV": 0.02}, "ground_state": {"method": "r²SCAN", "program": "dft", "energy_above_hull_meV_per_atom": 0, "magnetic_order": "none"}, "run_times": {"this_property": ["r²SCAN single point with band energies, 2 runs (22 atoms, 48 k-points): 8 s (bands at 5 k-points) and 11 s (bands at 42 k-points) on 4 vCPUs (AMD EPYC).", "r²SCAN single point with band energies, 4 runs (22 atoms, 48 k-points): from 7 s (bands at 248 k-points) to 9 s (bands at 320 k-points) on 16 vCPUs (AMD EPYC), summing to 32 s.", "BoltzTraP2, band interpolation and Boltzmann transport (22 atoms, 6 bands, 473 irreducible k-points): 15 s on 4 vCPUs (AMD EPYC).", "Together these used 11 vCPU-minutes."]}}